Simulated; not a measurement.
{"formula": "MgIr3P2", "space_group": "C2/m", "property": "optical response and colour of a metal", "method": {"name": "r²SCAN", "program": "dft", "known_error": "In our tests on 21 metals, its reflectance near 633 nm missed the measured one by 4 percentage points in the median, but by 19 to 28 in copper, TiN and AuAl₂, and in an earlier test by 38 in VN."}, "notes": ["The spectrum is that of independent particles, without local fields or spin–orbit coupling. The free electrons' damping isn't calculated, but taken as 0.1 eV. The transitions between bands are smeared by 0.1 eV, and their lifetimes, which would smooth peaks and dips, are left out.", "A reflectance is a flat surface's at normal incidence, and the colour is that of its mirror reflection in daylight. They and ε are means over polarisations. The film is free-standing and has that mean ε, and the sunlight is AM1.5G. The sphere is far smaller than the wavelength, and a value for a range is a mean over photon energy.", "The lowest plasmon is taken as the first energy at which ε₁ rises through zero with an ε₂ under 2, or under 5 if that zero is sharp. The strongest peak of energy loss can lie far higher. Over 8 eV ε₁ often grazes zero, so the plasmon can be many eV wide, and another zero could have counted. Its energy hasn't been tested against measurement."], "values": {"unscreened_plasma_energy_of_free_electrons_eV": 2.93, "least_unscreened_plasma_energy_over_polarisations_eV": 1.68, "polarisation_of_plasmon_and_onset": "in the direction in which the crystal conducts best", "lowest_plasmon_eV": 22.64, "interband_onset_eV": null, "reflectance_percent": {"450 nm": 44, "550 nm": 46, "633 nm": 49, "650 nm": 49}, "permittivity_at_633_nm": {"ε1": 8.7, "ε2": 19}, "interband_ε2": {"0.5 eV": 33, "0.75 eV": 24, "1 eV": 16, "1.25 eV": 20, "1.5 eV": 19, "2 eV": 19, "3 eV": 16, "5 eV": 9.8}, "colour_CIELAB": {"L*": 74, "a*": 1, "b*": 2, "C*": 3}, "sunlight_absorbed_by_an_opaque_piece_percent": 51, "daylight_through_a_10_nm_film_percent": 25, "width_of_hyperbolic_range_eV": 0.0, "absorption_of_a_small_sphere_in_water_um2_per_um3": {"400 to 700 nm": 12, "700 to 1350 nm": 4.2}, "mean_interband_ε2_from_800_to_2500_nm": 21}, "structure": {"cell": {"a": 15.489, "b": 3.875, "c": 9.419, "beta": 105.83}, "sites": [["Mg", "2a", 0, 0, 0], ["Mg", "4i", 0.1679, 0, 0.7194], ["Ir", "2d", 0, 0.5, 0.5], ["Ir", "4i", 0.0222, 0, 0.2992], ["Ir", "4i", 0.2159, 0, 0.3997], ["Ir", "4i", 0.3172, 0, 0.0569], ["Ir", "4i", 0.3754, 0, 0.7959], ["P", "4i", 0.1917, 0, 0.1356], ["P", "4i", 0.3619, 0, 0.5436], ["P", "4i", 0.4508, 0, 0.2213]], "relaxed_in": "r²SCAN", "starting_structure": "a calculated one from the Alexandria database"}, "ground_state": {"method": "r²SCAN", "program": "dft", "energy_above_hull_meV_per_atom": 61, "magnetic_order": "none"}, "notes_on_the_results": {"notes": ["The free electrons' plasma energy is 2.93 eV (3.4 nearly perpendicular to the bc plane, 3.4 along b and 1.7 at 3° from c). The plasmon is given for light polarised in the direction in which the crystal conducts best. That polarisation's ε₁ first rises through zero at 0.95 eV, but with an ε₂ of 26 that is too damped to count as a plasmon. The lowest zero that is sharp, or has little loss, is the plasmon at 22.64 eV.", "For light polarised in the direction in which the crystal conducts best, the ε₂ of the transitions between bands is already over 1 at 0.3 eV, the lowest energy that is looked at, so no onset is given. A clear window, in which it stays under 1 just above the plasmon, is looked for only where the plasmon lies under 5 eV.", "At 633 nm, depending on the polarisation, the reflectance runs from 46 to 52%, a contrast of 6 points.", "The absorption of a small sphere of it in water has no strong, clear peak between 0.5 and 5 eV, but rises to 43 μm² per μm³ by 5 eV. The sphere's plasmon needs ε₁ near −3.5 and a small ε₂.", "From 0.3 eV, the lowest energy that is looked at, to 0.98 eV, ε₁ is negative for one polarisation and positive for another, and that is the widest of several such stretches. But to count as hyperbolic it has to be larger in size than ε₂ in both, and no such range is 0.05 eV wide. Within that stretch it comes nearest at 0.43 eV, where ε is −23 + 30i along b and 18 + 24i along c."]}, "run_times": {"this_property": ["r²SCAN single point with independent-particle optics (18 atoms, 240 k-points, 237 bands, k·p interpolation between the k-points): 59 s on 16 vCPUs (AMD EPYC)."]}}